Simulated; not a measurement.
{"formula": "Ta5Ga", "space_group": "Cmmm", "property": "orbital make-up of the electronic states", "method": {"name": "r²SCAN, with Löwdin's projections of the states", "program": "our DFT code", "known_error": "In our tests on 61 crystals, our DFT code and VASP agreed within 0.05 eV on a centre and 1 point on a share nine times in ten, but another choice of orbitals often changes a share by 10 to 60% of itself, and typically moves a centre by 0.1 eV, or by 0.3 for an early metal's d and 0.7 for a metal's p."}, "notes": ["Our DFT code projects the states on free atoms' orbitals, made orthogonal by Löwdin's method, and our own script averages over energy, so counts and shares are approximate.", "A shell's centre is the mean energy of the middle 80% of its filled states, over all its element's atoms, and its marks are the means around their 10% and 90% points. Its count includes its share of the bonds, so a formally empty shell has one too.", "Energies are from the Fermi level, and states are counted down to −17 eV. A shell may have gaps between its marks, so its centre is a mean and needn't be a level. Weight in a distant band can pull a mark far out, and the centre too.", "Densities of states are of both spins, and are converged to about 5%, except beside narrow peaks and in dips. Those at the Fermi level are averaged over about 0.1 eV, so beside a steep edge they take in its tail.", "The rest of the states lies in shells that aren't named, such as most elements' outer s, or in no orbital, as between the atoms. Most metals' empty p shells aren't projected on, so their neighbours' counts and shares take in part of that weight.", "These states are calculated without spin–orbit coupling, which would split Ta 5d."], "values": {"filled_shells": {"Ta 5d": {"electrons_per_atom": 4.0, "centre_eV": -1.85, "lower_mark_eV": -4.1, "upper_mark_eV": -0.4}, "Ga 4s": {"electrons_per_atom": 1.1, "centre_eV": -7.22, "lower_mark_eV": -8.8, "upper_mark_eV": -3.7}, "Ga 4p": {"electrons_per_atom": 2.5, "centre_eV": -2.94, "lower_mark_eV": -5.8, "upper_mark_eV": -0.6}}, "states_at_the_fermi_level_per_eV_per_atom": 0.92, "mean_states_per_eV_per_atom_in_ranges_from_the_fermi_level": {"−1.5 to 0 eV": 1.2, "−0.3 to 0 eV": 1.1, "0 to 0.3 eV": 0.72, "0 to 1.5 eV": 0.51}, "shares_at_the_fermi_level_percent": {"Ta 5d": 81, "Ga 4p": 6, "Ga 4s": 1, "the rest": 13}, "states_at_the_fermi_level_per_eV_per_atom_of_its_element": {"Ta 5d": 0.9, "Ga 4s": 0.031, "Ga 4p": 0.33}}, "structure": {"cell": {"a": 4.498, "b": 13.545, "c": 3.444}, "sites": [["Ta", "2a", 0, 0, 0], ["Ta", "4i", 0, 0.3327, 0], ["Ta", "4j", 0, 0.162, 0.5], ["Ga", "2c", 0.5, 0, 0.5]], "relaxed_in": "r²SCAN", "starting_structure": "a calculated one from the Alexandria database"}, "ground_state": {"method": "r²SCAN", "program": "our DFT code", "energy_above_hull_meV_per_atom": 74, "magnetic_order": "none"}, "notes_on_the_results": {"notes": ["Within 1.5 eV of the Fermi level the density of states, per eV and atom and averaged over about 0.1 eV, is highest (1.37) at −0.70 eV. It stays above half of that from −2.48 to +0.18 eV, which reaches beyond those 1.5 eV. Within 1.5 eV of the Fermi level it is lowest (0.32) at +1.25 eV."]}, "run_times": {"this_property": ["Our DFT code, r²SCAN single point with density of states (6 atoms, 640 k-points, 4,275-point k-mesh for the density of states): 20 s on 16 vCPUs (AMD EPYC)."]}}